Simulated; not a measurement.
{"formula": "Sr3P4", "space_group": "Fdd2", "property": "surface energy and band edges", "of": {"face": "(1 0 1)", "terminations": ["2 P, with 3 Sr at 0.44 Å beneath it as cut", "P, with P at 0.10 Å and 3 Sr at 0.54 Å beneath it as cut"]}, "method": {"name": "r²SCAN+rVV10 on a slab", "program": "dft"}, "notes": ["The cut breaks 18.0 Sr–P (3.02 to 3.24 Å) and 1.5 P–P (2.23 Å) bonds per nm², for the two new faces together.", "The slab's two sides differ, so its energy and stress are their means, and any pair of numbers is in the order of the terminations.", "The slab is bare and stoichiometric. A learned potential (PET-OMat) chose its cut."], "caution": "Some of these results are doubtful; see the notes after them.", "values": {"mean_surface_energy_J_per_m2": null, "ionisation_energy_eV": null, "electron_affinity_eV": null}, "structure": {"cell": {"a": 14.26, "b": 17.33, "c": 5.833}, "sites": [["Sr", "8a", 0, 0, 0], ["Sr", "16b", 0.0022, 0.1684, 0.5048], ["P", "16b", 0.0808, 0.4988, 1.002], ["P", "16b", 0.0915, 0.1726, 0.9948]], "relaxed_in": "r²SCAN+rVV10", "starting_structure": "a measured one from the Crystallography Open Database", "slab": {"atoms": 84, "thickness_A": 16.2, "surface_cell": {"a": 7.7, "b": 17.33, "gamma": 90.0}}}, "ground_state": {"method": "r²SCAN+rVV10", "program": "dft", "energy_above_hull_meV_per_atom": 0, "magnetic_order": "none"}, "notes_on_the_results": {"notes": ["As cut, the slab has an electric field inside, from a polar cut or from charge that passes between its sides, and it wasn't relaxed. Another termination of this face needn't have one. Such a field tilts a slab's levels, and makes its energy depend on its thickness. So its figures are unreliable, and none is given as a value.", "The remaining notes are on the crystal's structure and ground state.", "At its size, the gap in r²SCAN+rVV10 is typically 20 to 40% too narrow, by our tests, and can be under half the real one."], "on_the_method": {"known_error": "None applies, since it gives no value."}}, "run_times": {"this_property": ["The learned potential PET-OMat, first guess at the structure, which DFT may not use (14 atoms): 16 s on 4 vCPUs (AMD EPYC).", "The learned potential PET-OMat, screening and relaxations of candidate slabs, 4 runs (at most 128 atoms): from 32 s (1 face) to 6.2 min (16 faces) on 16 vCPUs (AMD EPYC), summing to 10 min.", "r²SCAN+rVV10 relaxation in a fixed cell, 8 runs (cell with vacuum): from 19 s (28 atoms, 6 k-points, 6 steps) to 9.2 min (84 atoms, 14 k-points, 12 steps) on 16 vCPUs (AMD EPYC), summing to 18 min.", "r²SCAN+rVV10 single point, 16 runs: from 9 s (14 atoms, 54 k-points) to 5.3 min (84 atoms, 32 k-points, cell with vacuum) on 16 vCPUs (AMD EPYC), summing to 24 min.", "r²SCAN+rVV10 single point, 4 runs: from 21 s (14 atoms, 36 k-points) to 35 s (28 atoms, 6 k-points, cell with vacuum) on 4 vCPUs (AMD EPYC), summing to 1.9 min.", "r²SCAN+rVV10 single point with band energies, 3 runs (cell with vacuum): from 95 s (42 atoms, 12 k-points, bands at 29 k-points) to 5.5 min (84 atoms, 30 k-points, bands at 13 k-points) on 16 vCPUs (AMD EPYC), summing to 9.0 min.", "r²SCAN+rVV10 single point with band energies, 2 runs (14 atoms, bands at 1 k-point): 16 s (24 k-points) and 24 s (75 k-points) on 4 vCPUs (AMD EPYC).", "HSE06 single point with band energies (14 atoms, 75 k-points, bands at 4 k-points): 57 s on 16 vCPUs (AMD EPYC).", "HSE06 single point, 2 runs (28 atoms, 6 k-points, cell with vacuum): 4.2 to 5.9 min each on 16 vCPUs (AMD EPYC).", "HSE06 single point (56 atoms, 4 k-points, cell with vacuum): 30 min on 32 vCPUs (AMD EPYC).", "Together these used 35 vCPU-hours.", "These runs were for 6 cuts of its faces together."]}}